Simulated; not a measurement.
{"formula": "KAgYCl5", "space_group": "C2/c", "property": "band gap", "method": {"name": "HSE06, without phonons or spin–orbit coupling, but for the values that name the coupling", "program": "dft"}, "values": {"band_gap_eV": 5.01, "gap_type": "direct", "valence_top_at": "Γ", "conduction_bottom_at": "Γ", "least_direct_gap_eV": 5.01, "band_gap_with_spin_orbit_eV": 4.98}, "structure": {"cell": {"a": 8.294, "b": 12.007, "c": 9.566, "beta": 106.78}, "sites": [["K", "4e", 0, 0.3649, 0.25], ["Ag", "4e", 0, 0.6675, 0.25], ["Y", "4a", 0, 0, 0], ["Cl", "4e", 0, 0.0964, 0.25], ["Cl", "8f", 0.1291, 0.1887, 0.614], ["Cl", "8f", 0.1882, 0.4337, 0.9722]], "relaxed_in": "r²SCAN+rVV10", "starting_structure": "a calculated one from the Alexandria database"}, "ground_state": {"method": "r²SCAN+rVV10", "program": "dft", "energy_above_hull_meV_per_atom": 57, "band_gap_eV": 3.96, "magnetic_order": "none"}, "notes_on_the_results": {"notes": ["The gap with spin–orbit coupling is HSE06's, less the 0.03 eV that the coupling takes from the gap in r²SCAN on this structure."], "on_the_method": {"known_error": "In our tests on ten ionic halides to which it gave 4 to 6 eV, HSE06 was 1.1 to 2.6 eV narrower than the measured band gap."}}, "run_times": {"this_property": ["HSE06 single point with band energies (16 atoms, 12 k-points, bands at 4 k-points): 20 s on 16 vCPUs (Intel Xeon).", "r²SCAN single point (16 atoms, 24 k-points): 17 s on 4 vCPUs (Intel Xeon).", "r²SCAN single point (16 atoms, 100 k-points): 16 s on 16 vCPUs (Intel Xeon).", "r²SCAN single point with band energies (16 atoms, 24 k-points, bands at 55 k-points): 13 s on 16 vCPUs (Intel Xeon).", "r²SCAN single point with band energies (16 atoms, 24 k-points, bands at 5 k-points): 16 s on 4 vCPUs (Intel Xeon).", "r²SCAN+SOC single point with band energies (16 atoms, 24 k-points, with a search for the band edges over many further k-points): 36 s on 16 vCPUs (Intel Xeon).", "Together these used 25 vCPU-minutes.", "Of these, the runs added for a study of the band edges with spin–orbit coupling (methods run: r²SCAN, r²SCAN+SOC) used 20 vCPU-minutes.", "A calculation may also rest on runs that weren't added for it."]}}